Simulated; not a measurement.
{"formula": "C20H26N4NiO8", "space_group": "P-1", "property": "electric field gradients and quadrupole couplings", "method": {"name": "r²SCAN+rVV10", "program": "our DFT code", "known_error": "In our tests on 74 crystals, 83 quadrupole couplings of various elements lay typically 10% from the measured ones, and within 25% four times in five, though small ones can be far off."}, "notes": ["The gradients are for atoms at rest. Vzz is the tensor's principal value of largest size. A coupling is the size of eQVzz/h, for the isotope's tabulated quadrupole moment Q (Stone, IAEA, INDC(NDS)-0833, 2021). A site's number counts its element's sites in the structure's order.", "The gradient at Ni is less sure than the known error says. In our repeats of gradients over 0.3 × 10²¹ V/m² that passed our other checks, our DFT code's and VASP's sizes differed by over a quarter at 17 of 48 sites of Ni and 12 of 44 of Ir, against 4% of all others.", "Our tests had no ²H, and no ¹⁴N in a molecule. Where water or a CH₃, NH₃ or NH₄ group turns, a measured coupling is an average, and can be far smaller."], "caution": "Some of these results are doubtful; see the notes after them.", "values": {"sites": {"N1": {"Vzz_1e21_V_per_m2": -7.39, "asymmetry": 0.09, "Vzz_axis": "at 89° to its shortest bond (to C)", "isotope": "14N", "quadrupole_coupling_size_MHz": 3.65, "highest_NQR_line_MHz": 2.82}, "N2": {"Vzz_1e21_V_per_m2": 8.78, "asymmetry": 0.33, "Vzz_axis": "towards a neighbouring O", "isotope": "14N", "quadrupole_coupling_size_MHz": 4.34, "highest_NQR_line_MHz": 3.61}, "H1": {"Vzz_1e21_V_per_m2": 2.74, "asymmetry": 0.07, "isotope": "2H", "quadrupole_coupling_size_MHz": 0.189, "highest_NQR_line_MHz": 0.145}, "H2": {"Vzz_1e21_V_per_m2": 2.45, "asymmetry": 0.08, "isotope": "2H", "quadrupole_coupling_size_MHz": 0.169, "highest_NQR_line_MHz": 0.13}, "H3": {"Vzz_1e21_V_per_m2": 2.95, "asymmetry": 0.24, "isotope": "2H", "quadrupole_coupling_size_MHz": 0.204, "highest_NQR_line_MHz": 0.165}, "H4": {"Vzz_1e21_V_per_m2": 2.74, "asymmetry": 0.06, "isotope": "2H", "quadrupole_coupling_size_MHz": 0.189, "highest_NQR_line_MHz": 0.145}, "H5": {"Vzz_1e21_V_per_m2": 2.98, "asymmetry": 0.1, "isotope": "2H", "quadrupole_coupling_size_MHz": 0.206, "highest_NQR_line_MHz": 0.159}, "H6": {"Vzz_1e21_V_per_m2": 2.95, "asymmetry": 0.08, "isotope": "2H", "quadrupole_coupling_size_MHz": 0.204, "highest_NQR_line_MHz": 0.157}, "H7": {"Vzz_1e21_V_per_m2": 2.65, "asymmetry": 0.06, "isotope": "2H", "quadrupole_coupling_size_MHz": 0.183, "highest_NQR_line_MHz": 0.14}, "H8": {"Vzz_1e21_V_per_m2": 2.71, "asymmetry": 0.08, "isotope": "2H", "quadrupole_coupling_size_MHz": 0.187, "highest_NQR_line_MHz": 0.145}, "H9": {"Vzz_1e21_V_per_m2": 2.69, "asymmetry": 0.09, "isotope": "2H", "quadrupole_coupling_size_MHz": 0.186, "highest_NQR_line_MHz": 0.143}, "H10": {"Vzz_1e21_V_per_m2": 2.65, "asymmetry": 0.17, "isotope": "2H", "quadrupole_coupling_size_MHz": 0.183, "highest_NQR_line_MHz": 0.145}, "H11": {"Vzz_1e21_V_per_m2": 2.84, "asymmetry": 0.08, "isotope": "2H", "quadrupole_coupling_size_MHz": 0.196, "highest_NQR_line_MHz": 0.151}, "H12": {"Vzz_1e21_V_per_m2": 2.74, "asymmetry": 0.1, "isotope": "2H", "quadrupole_coupling_size_MHz": 0.189, "highest_NQR_line_MHz": 0.146}, "H13": {"Vzz_1e21_V_per_m2": 2.67, "asymmetry": 0.08, "isotope": "2H", "quadrupole_coupling_size_MHz": 0.185, "highest_NQR_line_MHz": 0.142}, "Ni": {"Vzz_1e21_V_per_m2": -19.9, "asymmetry": 0.32, "isotope": "61Ni", "quadrupole_coupling_size_MHz": 77.8, "highest_NQR_line_MHz": 39.5}, "C1": {"Vzz_1e21_V_per_m2": 3.39, "asymmetry": 0.55}, "C2": {"Vzz_1e21_V_per_m2": 3.24, "asymmetry": 0.35}, "C3": {"Vzz_1e21_V_per_m2": 3.32, "asymmetry": 0.06}, "C4": {"Vzz_1e21_V_per_m2": -3.16, "asymmetry": 0.47}, "C5": {"Vzz_1e21_V_per_m2": 0.87, "asymmetry": 0.41}, "C6": {"Vzz_1e21_V_per_m2": 2.59, "asymmetry": 0.76}, "C7": {"Vzz_1e21_V_per_m2": 1.23, "asymmetry": 0.57}, "C8": {"Vzz_1e21_V_per_m2": -0.86, "asymmetry": 0.84}, "C9": {"Vzz_1e21_V_per_m2": 3.14, "asymmetry": 0.21}, "C10": {"Vzz_1e21_V_per_m2": -3.57, "asymmetry": 0.27}, "O1": {"Vzz_1e21_V_per_m2": 12.7, "asymmetry": 0.07, "isotope": "17O", "quadrupole_coupling_size_MHz": 7.84, "highest_NQR_line_MHz": 2.35}, "O2": {"Vzz_1e21_V_per_m2": 21.7, "asymmetry": 0.73, "isotope": "17O", "quadrupole_coupling_size_MHz": 13.4, "highest_NQR_line_MHz": 3.72}, "O3": {"Vzz_1e21_V_per_m2": -12.8, "asymmetry": 0.51, "isotope": "17O", "quadrupole_coupling_size_MHz": 7.92, "highest_NQR_line_MHz": 2.27}, "O4": {"Vzz_1e21_V_per_m2": 14.5, "asymmetry": 0.63, "isotope": "17O", "quadrupole_coupling_size_MHz": 8.99, "highest_NQR_line_MHz": 2.53}}}, "structure": {"cell": {"a": 6.253, "b": 6.863, "c": 12.391, "alpha": 91.02, "beta": 100.32, "gamma": 98.42}, "sites": [["N", "2i", 0.041, 0.7661, 0.471], ["N", "2i", 0.1989, 0.2126, 0.9709], ["H", "2i", 0.0083, 0.284, 0.6983], ["H", "2i", 0.073, 0.6963, 0.6317], ["H", "2i", 0.0589, 0.3665, 0.0516], ["H", "2i", 0.1115, 0.0738, 0.6564], ["H", "2i", 0.2143, 0.0909, 0.277], ["H", "2i", 0.2385, 0.547, 0.8207], ["H", "2i", 0.2529, 0.3131, 0.6411], ["H", "2i", 0.3501, 0.755, 0.4296], ["H", "2i", 0.2992, 0.9943, 0.4658], ["H", "2i", 0.3499, 0.416, 0.3412], ["H", "2i", 0.315, 0.7984, 0.1883], ["H", "2i", 0.3534, 0.8218, 0.5687], ["H", "2i", 0.4698, 0.3513, 0.9178], ["Ni", "1a", 0, 0, 0], ["C", "2i", 0.0481, 0.3029, 0.4447], ["C", "2i", 0.0915, 0.2258, 0.6372], ["C", "2i", 0.2743, 0.8385, 0.4844], ["C", "2i", 0.2815, 0.8526, 0.871], ["C", "2i", 0.3362, 0.69, 0.818], ["C", "2i", 0.3624, 0.2121, 0.9199], ["C", "2i", 0.3569, 0.1043, 0.238], ["C", "2i", 0.409, 0.0409, 0.8678], ["C", "2i", 0.4114, 0.9431, 0.187], ["C", "2i", 0.4846, 0.2902, 0.2353], ["O", "2i", 0.1131, 0.8247, 0.9218], ["O", "2i", 0.1845, 0.3975, 0.0128], ["O", "2i", 0.2471, 0.3606, 0.4494], ["O", "2i", 0.4389, 0.453, 0.2832]], "relaxed_in": "r²SCAN+rVV10", "starting_structure": "a measured one from the Crystallography Open Database"}, "ground_state": {"method": "r²SCAN+rVV10", "program": "our DFT code", "energy_above_hull_meV_per_atom": 228, "magnetic_order": "none"}, "notes_on_the_results": {"notes": ["By Löwdin's projections, N1's p orbital along the axis of Vzz holds 1.53 electrons, and the two across it 1.18 each on average; N2's p orbital along the axis of Vzz holds 0.96 electrons, and the two across it 1.39 each on average. These counts move charge from anions to cations, so they compare only between sites with like neighbours, and to about 0.03 electron. In our tests such counts followed large changes of a gradient, but not always those of about 10%.", "Where the asymmetry is near 1, Vzz's sign and axis say little.", "The remaining notes are on the crystal's structure and ground state.", "The crystal's relaxation moved far from the starting structure.", "Its volume ends 9% smaller than in the measured structure from which it began. The calculation leaves out thermal and zero-point expansion.", "In our tests on crystals of molecules, so narrow a gap in r²SCAN+rVV10 was typically 40 to 50% narrower than HSE06's."]}, "run_times": {"this_property": ["Our DFT code, r²SCAN+rVV10 single point with electric field gradients (59 atoms, 80 k-points): 33 s on 16 vCPUs (Intel Xeon).", "Our DFT code, r²SCAN+rVV10 single point (59 atoms, 80 k-points): 38 s on 16 vCPUs (Intel Xeon).", "Together these used 19 vCPU-minutes."]}}